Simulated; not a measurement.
{"formula": "MgCu8Zn2", "space_group": "Immm", "property": "Bader charges", "method": {"name": "r²SCAN, with Bader's analysis of the density", "program": "our DFT code", "known_error": "In our tests on over 100 crystals, our DFT code's and VASP's mean charges of an element differed by 0.01 e in the median, and by about 0.3 e at most, in perchlorates, where our DFT code's match a calculation with all the electrons."}, "notes": ["Sites are numbered by element in the order of the structure's list, and are given only where an element's atoms differ by 0.05 e or more.", "A Bader charge is not an oxidation state: in a salt it's usually smaller, and in an alloy it also counts how the atoms share the space.", "Our own script averages the atoms' charges, and gives any maximum of the density on a bond between two like atoms of a non-metal or metalloid to those atoms.", "Electrons between the atoms, as in an electride, count as an atom's unless the density has a maximum there."], "structure": {"cell": {"a": 2.71, "b": 8.32, "c": 12.439}, "sites": [["Mg", "2a", 0, 0, 0], ["Cu", "4h", 0, 0.2207, 0.5], ["Cu", "4j", 0.5, 0, 0.1885], ["Cu", "8l", 0, 0.2481, 0.1655], ["Zn", "4i", 0, 0, 0.361]], "relaxed_in": "r²SCAN", "starting_structure": "a calculated one from the Alexandria database"}, "values": {"mean_charges_e": {"Mg": 1.55, "Cu": -0.25, "Zn": 0.21}, "charges_of_unlike_sites_e": {"Cu1": -0.35, "Cu2": -0.36, "Cu3": -0.14}, "mean_basin_volumes_Å3": {"Mg": 5.7, "Cu": 13.6, "Zn": 13.0}}, "ground_state": {"method": "r²SCAN", "program": "our DFT code", "energy_above_hull_meV_per_atom": 95, "magnetic_order": "none"}, "run_times": {"this_property": ["Our DFT code, r²SCAN single point with Bader charges (11 atoms, 648 k-points): 69 s on 4 vCPUs (Intel Xeon)."]}}